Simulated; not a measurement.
{"formula": "MgNb2O6", "space_group": "P4_2/mnm", "property": "vacancy", "of": {"defect": "Mg vacancy", "charge": 0}, "method": {"name": "r²SCAN supercell, relaxed in a fixed cell", "program": "dft", "known_error": "In 25 pure metals the vacancy's energy was 0.3 eV from the measured one on average and up to 1.1 eV off, and five vacancies other than O's in compounds with a gap were 0.2 to 1.1 eV too low; no alloy or metallic compound was checked, and of magnetic compounds only two oxides, whose O vacancies were 0.3 and 0.9 eV too high."}, "notes": ["Only the neutral defect was calculated, though in a crystal with a gap a charged one may cost less.", "The remaining notes are on the crystal's structure and ground state.", "The gap in r²SCAN is typically 20 to 30% too narrow, by our tests."], "structure": {"cell": {"a": 4.728, "c": 9.184}, "sites": [["Mg", "2a", 0, 0, 0], ["Nb", "4e", 0, 0, 0.3322], ["O", "4f", 0.3107, 0.3107, 0], ["O", "8j", 0.298, 0.298, 0.3247]], "relaxed_in": "r²SCAN", "starting_structure": "a guess, made by putting other elements into another crystal's structure, and relaxing or resizing it with learned potentials"}, "values": {"formation_energy_with_its_atom_put_in_its_element_eV": null, "element_as": null, "change_of_net_moment_muB": null}, "ground_state": {"method": "r²SCAN", "program": "dft", "energy_above_hull_meV_per_atom": 36, "magnetic_order": "none"}, "notes_on_the_results": {"notes": ["Its energy isn't settled. The crystal itself has a lower form, into which the defect lets it relax. With the atom put back, the supercell of 90 atoms relaxes to 8 meV per atom under the crystal, or 0.70 eV in all. There Nb has moved furthest, by 0.22 Å, and to within 0.1 Å the space group is P2_1/c. In a supercell of 90 atoms that repeats every 10.3 Å, the calculation gave 9.03 eV for the vacancy, against hcp Mg (space group P6_3/mmc). That is after 0.66 eV was taken off, by an estimate, for electrons or holes that crowd the bands. The vacancy is set against the supercell relaxed without it, which lies 0.70 eV under the undistorted crystal. A lone vacancy's energy in this crystal may be very different, so nothing here counts as a value. A learned potential (PET-OMat) finds the crystal itself ready to distort, as DFT does, so DFT started from the undistorted crystal. There was no general search for other minima, and one may be lower. Three further starting structures for DFT had a new bond between two of the vacancy's anions. Those gave no clearly lower form.", "The remaining notes are on the crystal's structure and ground state.", "The crystal lies 36 meV per atom above another structure of this formula, a measured one (COD 9012222) in space group Pbcn."]}, "run_times": {"this_property": ["The learned potential PET-OMat, relaxations of a supercell with a vacancy (89 atoms, 1 defect position): 2.1 min on 16 vCPUs (AMD EPYC).", "r²SCAN relaxation in a fixed cell, 6 runs (8 k-points): from 33 s (90 atoms, 7 steps) to 2.4 min (89 atoms, 15 steps) on 16 vCPUs (Intel Xeon), summing to 6.5 min.", "r²SCAN single point, 12 runs: from 37 s (89 atoms, 8 k-points, spin-polarised) to 1.9 min (89 atoms, 18 k-points, spin-polarised) on 16 vCPUs (Intel Xeon), summing to 11 min.", "r²SCAN single point, 2 runs (18 atoms): 11 s (40 k-points) and 17 s (90 k-points) on 4 vCPUs (Intel Xeon).", "Together these used 5.3 vCPU-hours.", "Its runs, timed or not, include those on the perfect crystal, but not any shared ones behind its element's energy."]}}